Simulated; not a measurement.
{"material": "amorphous Ta₃₅Te₆₅ oxide", "nominal_atomic_percent": {"O": 68.5, "Ta": 11.02, "Te": 20.47}, "how_its_cells_were_made": "The learned potential PET-MAD-S 1.6 cooled 6 melts of about 100 atoms (starting temperature 4100 to 4300 K) at 90 to 95 K/ps, with its pressure corrected to DFT's, to 45% of their starting temperature, and then to 300 K in a few ps. VASP, in r²SCAN+rVV10 without spin, then relaxed each glass's atoms and volume at 0 K. Springs kept the hot anions from pairing. So fast a quench leaves more disorder than a real glass has, and the composition may really crystallise or unmix.", "cell": "Number 5 of 6. One cell's values scatter about the glass's.", "atoms_in_the_cell": {"O": 70, "Ta": 12, "Te": 20}, "structure": {"method": "A learned potential's quench, last relaxed in r²SCAN+rVV10 by our DFT code.", "cubic_cell_side_angstrom": 11.606, "positions_angstrom": {"O": [[8.82, 3.13, 5.55], [5.27, 6.04, 9.56], [10.24, 1.87, 10.76], [2.56, 9.74, 7.64], [8.15, 0.87, 4.13], [2.57, 7.97, 9.99], [7.39, 8.09, 5.63], [11.13, 4.24, 10.78], [9.69, 0.56, 6.43], [9.4, 9.75, 7.51], [5.09, 2.93, 8.12], [4.56, 8.33, 4.75], [3.15, 1.78, 6.22], [6.14, 10.7, 11.33], [5.74, 2.8, 2.87], [11.36, 7.15, 11.09], [1.97, 11.21, 5.03], [3.45, 4.29, 10.83], [11.27, 9.47, 1.25], [0.04, 9.62, 5.94], [10.92, 11.42, 3.95], [7.51, 10.41, 9.3], [11.43, 0.8, 1.15], [7.47, 9.19, 1.46], [9.27, 5.77, 0.46], [1.5, 3.23, 1.51], [10.42, 3.48, 1.73], [8.43, 5.81, 9.57], [3.08, 2.94, 3.73], [8.95, 9.45, 4.18], [6.42, 0.17, 2.07], [2.25, 5.68, 8.93], [4.6, 6.94, 0.26], [6.84, 3.69, 10.02], [10.1, 0.25, 8.8], [7.04, 10.85, 6.49], [4.07, 0.32, 11.22], [11.05, 7.98, 3.8], [8.9, 11.13, 0.36], [3.82, 0.83, 2.26], [6.44, 10.08, 3.9], [4.41, 10.89, 6.02], [1.33, 2.17, 10.62], [10.53, 4.87, 4.21], [5.39, 5.5, 3.04], [3.46, 0.39, 8.6], [2.44, 3.11, 8.35], [5.62, 8.57, 7.27], [9.59, 9.12, 10.69], [9.28, 3.22, 8.5], [0.34, 9.49, 8.94], [4.21, 9.49, 1.59], [7.93, 4.27, 2.45], [8.32, 5.81, 5.76], [11.47, 6.17, 2.15], [8.76, 6.71, 3.15], [7.09, 7.8, 10.68], [10.57, 6.87, 5.83], [5.17, 3.11, 5.38], [1.04, 5.51, 6.2], [7.38, 1.4, 8.3], [1.66, 5.07, 3.65], [2.02, 6.08, 0.29], [11.13, 5.95, 8.57], [1.83, 7.62, 4.77], [3.23, 7.1, 2.62], [5.52, 5.98, 6.13], [4.44, 9.7, 9.58], [3.18, 7.02, 6.97], [0.88, 0.28, 7.43]], "Ta": [[11.18, 10.45, 7.59], [9.58, 5.14, 2.15], [11.56, 2.51, 0.54], [7.8, 9.49, 11.17], [5.75, 9.67, 5.64], [2.72, 11.57, 6.81], [0.4, 6.44, 4.41], [9.16, 7.69, 4.65], [8.25, 11.27, 7.81], [3.37, 6.18, 10.46], [10.32, 5.77, 10.25], [4.86, 11.22, 1.26]], "Te": [[10.72, 2.11, 8.98], [9.78, 1.44, 4.76], [6.72, 7.02, 7.1], [6.84, 5.83, 10.7], [4.55, 1.72, 3.94], [2.76, 4.3, 2.36], [3.08, 2.56, 10.02], [9.83, 4.71, 6.04], [7.16, 3.27, 8.24], [10.68, 10.65, 11.52], [2.44, 9.78, 9.52], [4.87, 7.64, 2.02], [3.62, 6.74, 5.16], [3.8, 3.47, 6.82], [7.96, 10.65, 2.81], [6.56, 4.3, 3.84], [5.2, 11.42, 9.7], [0.8, 7.44, 1.02], [0.62, 10.13, 4.18], [1.26, 6.73, 7.68]]}}, "density": {"method": "The volume that VASP's r²SCAN+rVV10 gave after the learned potential's quench.", "known_error": "It was 4% from the measured density (root mean square) in 45 oxide glasses and dense films.", "g_per_cm3": 6.21}, "thermal_conductivity": {"method": "Calculated by the harmonic theory of Allen and Feldman, in r²SCAN+rVV10 without spin, by our plane-wave PAW DFT code. That relaxed the cell's atoms again at its volume, to 0.003 eV/Å, and found its force constants by perturbation theory, at 500 eV and Γ. They were interpolated to 4×4×4 wavevectors, with the long-ranged forces of the Born charges. A mode's diffusivity sums its couplings to the others by the heat flux, and we gave that sum's delta function a Gaussian's standard deviation of 0.97 meV, which is four spacings of the lower half of the modes. The modes have Bose–Einstein statistics, and the structure is frozen at every temperature. Anharmonicity, the long free paths of sound waves, any electrons' heat and a film's interfaces are left out.", "known_error": "It usually reads low, and it failed its check on films. For about 55 bulk oxide glasses at room temperature, it gave a median 0.8 of the measured value, and 0.65 to 1.1 for eight in ten. About a quarter of those were measured as diffusivities, which we multiplied by our own heat capacities. For 19 oxide and nitride films the median was 0.8 too, but that range was 0.5 to 1.6, and it predicted the changes between one laboratory's films no better than assuming none. In–Zn and In–Ga–Zn oxides read 0.45 to 0.75, and no oxide of Hf or Zr could be checked. Other temperatures are nearly unchecked, and the cold values can be much lower still, as Si₃N₄'s was at 100 K.", "at_300_k_w_per_m_k": 0.566, "along_x_y_and_z_at_300_k_w_per_m_k": [0.637, 0.523, 0.539], "by_temperature_w_per_m_k": {"100 K": 0.313, "150 K": 0.412, "200 K": 0.481, "250 K": 0.53, "300 K": 0.566, "400 K": 0.612, "500 K": 0.638, "600 K": 0.654}}, "dielectric_response": {"method": "Perturbation theory in r²SCAN+rVV10 by our DFT code, on a shifted 2×2×2 mesh, with the ions' part from the harmonic modes at Γ. One soft mode can dominate that part in a cell.", "known_error": "These weren't themselves checked against measurements. In 356 oxide cells both constants were a median 2% above those of a method in VASP, whose static constant erred by about 25% against measured oxides. That one was 1.6 to 1.8 times too high for five of nine films with much La or Zr, and only 0.4 to 0.6 of the four highest measured constants, those of Nb₂O₅, SrTa₂O₆, LaLuO₃ and a bismuth borate.", "electronic_dielectric_constant": 4.42, "static_dielectric_constant": 23.2, "mean_born_charges_e": {"O": -2.37, "Ta": 6.31, "Te": 4.52}}, "run_times": ["r²SCAN+rVV10 relaxation, perturbation theory with a field and Allen–Feldman sums in our DFT code (102 atoms): 924 s on 16 vCPUs (AMD EPYC)."]}